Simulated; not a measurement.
{"formula": "La3Rh2Zn4", "space_group": "C2/m", "property": "plasma frequency and Fermi velocity", "method": {"name": "r²SCAN", "program": "The DFT code and BoltzTraP2 26.3.1", "known_error": "In our tests on 28 metals, its plasma frequencies missed the measured ones by 13% in the median and were mostly too high, most of all in the magnets Fe and FeSn, at 1.7 and 2.6 times the measured."}, "notes": ["BoltzTraP2 interpolated the bands from 845 irreducible k-points. The sums over the Fermi surface are at 300 K, without spin–orbit coupling. The plasma frequency is Drude's, unscreened. All electrons are taken to have one mean free path λ, which isn't calculated. Correlations that make electrons heavier are left out."], "structure": {"cell": {"a": 11.56, "b": 4.203, "c": 8.763, "beta": 110.65}, "sites": [["La", "2a", 0, 0, 0], ["La", "4i", 0.3142, 0, 0.35], ["Rh", "4i", 0.3869, 0, 0.7315], ["Zn", "4i", 0.0339, 0, 0.3714], ["Zn", "4i", 0.2773, 0, 0.9437]], "relaxed_in": "r²SCAN", "starting_structure": "a calculated one from the Alexandria database"}, "values": {"plasma_frequency_eV": 3.57, "rms_fermi_velocity_1e5_m_per_s": 4.03, "resistivity_times_mean_free_path_1e-16_ohm_m2": 16.8, "lowest_plasma_frequency_eV": 2.98, "highest_plasma_frequency_eV": 4.2, "resistivity_times_mean_free_path_along_best_axis_1e-16_ohm_m2": 12.9, "resistivity_times_mean_free_path_along_worst_axis_1e-16_ohm_m2": 21.9}, "ground_state": {"method": "r²SCAN", "program": "dft", "energy_above_hull_meV_per_atom": 40, "magnetic_order": "none"}, "notes_on_the_results": {"notes": ["The plasma frequency is 4.20 eV along b, 3.44 at 10° from c and 2.98 at 10° from the normal to the bc plane, with a root mean square of 3.57. On their own k-mesh, these sums have 0.67 states per eV and atom at the Fermi level.", "The resistivity times λ is 12.9 × 10⁻¹⁶ Ω m² along b, 18.3 at 12° from c and 21.9 at 12° from the normal to the bc plane, with a harmonic mean of 16.8."]}, "run_times": {"this_property": ["r²SCAN single point with band energies, 5 runs (9 atoms, 240 k-points): from 12 s (bands at 111 k-points) to 44 s (bands at 320 k-points) on 16 vCPUs, summing to 2.2 min.", "BoltzTraP2, band interpolation and Boltzmann transport, 3 runs (9 atoms, 6 bands): from 3 s (111 irreducible k-points) to 5 s (845 irreducible k-points) on 4 vCPUs (AMD EPYC), summing to 12 s.", "Together these used 37 vCPU-minutes."]}}